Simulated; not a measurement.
{"formula": "Nd5Co19B6", "space_group": "P6/mmm", "property": "Bader charges", "method": {"name": "r²SCAN, with Bader's analysis of the density", "program": "our DFT code", "known_error": "In our tests on ten compounds of lanthanides with 4f in the core, our DFT code's charge on the lanthanide was 0.03 to 0.08 e higher than VASP's, and no other element's differed by more."}, "notes": ["Sites are numbered by element in the order of the structure's list, and are given only where an element's atoms differ by 0.05 e or more.", "A Bader charge is not an oxidation state: in a salt it's usually smaller, and in an alloy it also counts how the atoms share the space.", "Our own script averages the atoms' charges, and gives any maximum of the density on a bond between two like atoms of a non-metal or metalloid to those atoms.", "Electrons between the atoms, as in an electride, count as an atom's unless the density has a maximum there.", "The remaining notes are on the crystal's structure and ground state.", "Nd is calculated as trivalent, with its 4f electrons held in the core, so their moment and levels are left out. Its PAW file is pslibrary's, regenerated with an added f projector that was set by agreement with VASP.", "r²SCAN puts the magnetic metals Cr, Fe and Co too low in energy beside many of their compounds, so one that has been made can seem unstable, most of all where that element is among its competing phases.", "r²SCAN can give a metal moments that are too large, or that the real one lacks, and can choose the wrong order."], "caution": "The crystal's structure or ground state is in some doubt; see the notes after the results.", "structure": {"cell": {"a": 5.121, "c": 16.457}, "sites": [["Nd", "1a", 0, 0, 0], ["Nd", "2e", 0, 0, 0.2043], ["Nd", "2e", 0, 0, 0.4086], ["Co", "3g", 0.5, 0, 0.5], ["Co", "4h", "1/3", "2/3", 0.2054], ["Co", "6i", 0.5, 0, 0.0872], ["Co", "6i", 0.5, 0, 0.3239], ["B", "2c", "1/3", "2/3", 0], ["B", "4h", "1/3", "2/3", 0.4127]], "relaxed_in": "r²SCAN", "starting_structure": "a measured one from the Crystallography Open Database"}, "values": {"mean_charges_e": {"Nd": 1.43, "Co": -0.21, "B": -0.52}, "charges_of_unlike_sites_e": {"Co1": -0.16, "Co2": -0.2, "Co3": -0.24, "Co4": -0.21}, "mean_basin_volumes_Å3": {"Nd": 17.1, "Co": 12.5, "B": 8.5}}, "ground_state": {"method": "r²SCAN", "program": "our DFT code", "energy_above_hull_meV_per_atom": 72, "magnetic_order_without_4f_moments": "ferromagnetic", "kind_of_order_is_decided_in_this_method": false}, "notes_on_the_results": {"notes": ["The remaining notes are on the crystal's structure and ground state.", "The magnetic order is undecided, since no other order was obtained on this structure.", "A distortion to a lower symmetry strains the crystal by up to 0.3% and shifts atoms by up to 0.02 Å, which is averaged out in the structure that is given."]}, "run_times": {"this_property": ["Our DFT code, r²SCAN single point with Bader charges, with its SCF unconverged (30 atoms, 240 k-points, spin-polarised): 15 min on 16 vCPUs (AMD EPYC).", "Our DFT code, r²SCAN single point with Bader charges (30 atoms, 240 k-points, spin-polarised): 40 min on 32 vCPUs (Intel Xeon).", "Together these used 26 vCPU-hours."]}}